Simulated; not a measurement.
{"formula": "Tl2BiInI6", "space_group": "R3", "property": "orbital make-up of the electronic states", "method": {"name": "r²SCAN+rVV10, with Löwdin's projections of the states", "program": "our DFT code", "known_error": "In our tests on 61 crystals, our DFT code and VASP agreed within 0.05 eV on a centre and 1 point on a share nine times in ten, but another choice of orbitals often changes a share by 10 to 60% of itself, and typically moves a centre by 0.1 eV, or by 0.3 for an early metal's d and 0.7 for a metal's p."}, "notes": ["Our DFT code projects the states on free atoms' orbitals, made orthogonal by Löwdin's method, and our own script averages over energy, so counts and shares are approximate.", "A shell's centre is the mean energy of the middle 80% of its filled states, over all its element's atoms, and its marks are the means around their 10% and 90% points. Its count includes its share of the bonds, so a formally empty shell has one too.", "Energies are from the valence-band top, and states are counted down to −17 eV. A shell may have gaps between its marks, so its centre is a mean and needn't be a level. Weight in a distant band can pull a mark far out, and the centre too.", "The shares of the highest filled and the lowest empty state are means over any states that are degenerate with them. Those within 0.3 eV can differ, since a flatter band nearby can outweigh that state.", "The rest of the states lies in shells that aren't named, such as most elements' outer s, or in no orbital, as between the atoms.", "These states are calculated without spin–orbit coupling, which would split Bi 6p, I 5p, In 5p and Tl 6p, and could mix or swap the make-up of the band edges.", "The remaining notes are on the crystal's structure and ground state.", "The ground state's two gaps alone don't show whether spin–orbit coupling has inverted the bands.", "Without spin–orbit coupling, the gap in r²SCAN+rVV10 of a compound of Pb, Bi or Po can be far wider than the real one, as it is in PbTe and Bi₂Te₃.", "With spin–orbit coupling a gap in r²SCAN+rVV10 is usually too narrow, unless the bands are inverted, so it needn't be nearer the real one than the gap without."], "structure": {"cell": {"a": 8.502, "c": 21.591}, "sites": [["Tl", "3a", 0, 0, 0], ["Tl", "3a", 0, 0, 0.4901], ["Bi", "3a", 0, 0, 0.6943], ["In", "3a", 0, 0, 0.1987], ["I", "9b", 0.0093, 0.3979, 0.4409], ["I", "9b", 0.0632, 0.704, 0.2748]], "relaxed_in": "r²SCAN+rVV10", "starting_structure": "a calculated one from the Alexandria database"}, "values": {"filled_shells": {"Tl 6s": {"electrons_per_atom": 2.0, "centre_eV": -5.1, "lower_mark_eV": -5.9, "upper_mark_eV": -1.6}, "Tl 6p": {"electrons_per_atom": 0.9, "centre_eV": null, "lower_mark_eV": null, "upper_mark_eV": -2.2}, "Bi 6s": {"electrons_per_atom": 2.0, "centre_eV": -11.39, "lower_mark_eV": -13.8, "upper_mark_eV": -5.7}, "Bi 6p": {"electrons_per_atom": 2.3, "centre_eV": null, "lower_mark_eV": null, "upper_mark_eV": -2.5}, "In 5s": {"electrons_per_atom": 1.9, "centre_eV": -3.37, "lower_mark_eV": -5.7, "upper_mark_eV": -0.6}, "In 5p": {"electrons_per_atom": 1.1, "centre_eV": null, "lower_mark_eV": null, "upper_mark_eV": -2.3}, "I 5p": {"electrons_per_atom": 5.2, "centre_eV": -2.6, "lower_mark_eV": -4.6, "upper_mark_eV": -1.6}}, "shares_within_0.3_eV_of_the_valence_band_top_percent": {"I 5p": 52, "In 5s": 35, "Bi 6p": 5, "Bi 6s": 3, "In 5p": 1, "Tl 6s": 1, "Tl 6p": 1, "the rest": 3}, "shares_within_0.3_eV_of_the_conduction_band_bottom_percent": {"Bi 6p": 46, "In 5p": 19, "I 5p": 18, "Tl 6p": 6, "the rest": 11}, "shares_of_the_highest_filled_state_percent": {"I 5p": 54, "In 5s": 38, "Bi 6s": 4, "Tl 6p": 1, "Bi 6p": 1, "the rest": 2}, "shares_of_the_lowest_empty_state_percent": {"Bi 6p": 49, "In 5p": 24, "I 5p": 16, "Tl 6p": 2, "the rest": 10}}, "ground_state": {"method": "r²SCAN+rVV10", "program": "our DFT code", "energy_above_hull_meV_per_atom": 63, "magnetic_order": "none"}, "notes_on_the_results": {"notes": ["Part of Tl 6p lies far down, among the s bands, which pull its lower mark down to −13.1 eV, and can pull its centre too, which comes out at −4.24 eV, so neither is given as a value.", "Part of Bi 6p lies far down, among the s bands, which pull its lower mark down to −10.8 eV, and can pull its centre too, which comes out at −4.65 eV, so neither is given as a value.", "Part of In 5p lies far down, among the s bands, which pull its lower mark down to −13.0 eV, and can pull its centre too, which comes out at −4.99 eV, so neither is given as a value."]}, "run_times": {"this_property": ["Our DFT code, r²SCAN+rVV10 single point with density of states (10 atoms, 4×4×4 k-mesh, 8×8×8 k-mesh for the density of states): 63 s on 16 vCPUs (Intel Xeon)."]}}